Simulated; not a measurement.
{"formula": "BaYAgTe3", "space_group": "Cmcm", "property": "point defect", "of": {"defect": "Co on Y's site"}, "method": {"name": "HSE06 supercell at one k-point, with the atoms held where r²SCAN+rVV10 left them after a search in PBEsol, and corrected for its size", "program": "VASP 6.6.1, with our DFT code for the band gap and the permittivities, and pydefect 0.10.1 for the correction", "known_error": "Twelve levels of V to Ni in five semiconductors, none an oxide or halide, lay 0.2 eV too near the valence band on average and up to 0.75."}, "notes": ["Charges from +2 to −4 were calculated, in a supercell of 48 atoms whose images lie 10.1 Å apart. There, at one mean-value k-point, away from Γ, VASP relaxed 40 defect structures with PBEsol, and then, with r²SCAN+rVV10, the best at each charge that the defect held. A relaxation stops, often at its first step in the second functional, once it is predicted to gain under 4 meV more in the first or 8 meV in the second, and that gain is counted. One that runs out of steps may have up to 50 meV left. The size correction (after Kumagai and Oba) uses a static permittivity of 13.5 to 16.9 by axis.", "An electron that might trap itself beside it wasn't sought. Only the nearest neighbours are listed, so longer bonds may be left out.", "The remaining notes are on the crystal's structure and ground state.", "r²SCAN+rVV10 puts Cu's and Ag's filled d levels too high, so such a compound's gap is typically 0.6 to 1.1 eV too narrow, and can close.", "With spin–orbit coupling a gap in r²SCAN+rVV10 is usually too narrow, so it needn't be nearer the real one than the gap without."], "caution": "Some of these results are doubtful; see the notes after them.", "values": {"host_band_gap_eV": 1.36, "stable_charges": [0, -1, -2], "transition_levels": [{"charges": "0/-1", "above_valence_band_eV": null, "below_conduction_band_eV": null}, {"charges": "-1/-2", "above_valence_band_eV": 1.23, "below_conduction_band_eV": 0.13}]}, "structure": {"cell": {"a": 4.505, "b": 14.955, "c": 11.417}, "sites": [["Ag", "4c", 0, 0.4683, 0.25], ["Ba", "4c", 0, 0.7551, 0.25], ["Y", "4a", 0, 0, 0], ["Te", "4c", 0, 0.0797, 0.25], ["Te", "8f", 0, 0.3608, 0.0509]], "relaxed_in": "r²SCAN+rVV10", "starting_structure": "a measured one from the Crystallography Open Database"}, "ground_state": {"method": "r²SCAN+rVV10", "program": "our DFT code", "energy_above_hull_meV_per_atom": 0, "magnetic_order": "none"}, "notes_on_the_results": {"notes": ["VASP then ran HSE06 on five of the defect's structures and on the perfect cell, with the atoms held. Those are the states that were stable in r²SCAN or might become so, with any other spin that lay lowest in PBEsol but that neither of the two could hold, and the hybrid hasn't tested any other charge. The valence-band top is the perfect cell's highest level, moved by r²SCAN's step from its k-point to the true top, and the gap of 1.4 eV is HSE06's by our DFT code. These values leave out spin–orbit coupling, which narrows the ground state's gap by 0.23 eV.", "A carrier is widely spread in the hybrid. In so small a cell its exchange with itself and the size correction then make its level too deep, so that isn't settled. In our tests such acceptors came out 0.15 to 0.35 eV deeper than measured.", "As the Fermi level rises through the gap, the defect's charge goes from 0 to −1, then −2. (0/−1) isn't settled, and came out 0.01 eV above the valence-band top and 1.35 eV below the conduction-band bottom. (−1/−2) lies 1.23 eV above the valence-band top and 0.13 eV below the conduction-band bottom. No positive state was found to be stable in the gap (though the crossing (+1/0) lies only 0.34 eV inside the valence band).", "Counting from the valence-band top, the study from r²SCAN+rVV10's energies, in the same gap, has (0/−1) not settled; (−1/−2) at 1.00 eV.", "At a charge of 0, with four unpaired electrons and 74% of the atoms' spin on one Co, it has 6 Te at 2.81 to 3.04 Å and 4 Ag at 3.78 Å, where Y had 6 Te at 3.09 to 3.12 Å and 4 Ag at 3.67 Å. At a charge of −1, with three unpaired electrons and 93% of the atoms' spin on one Co, it has 6 Te at 2.86 to 3.01 Å and 4 Ag at 3.78 Å, where Y had 6 Te at 3.09 to 3.12 Å and 4 Ag at 3.67 Å. At a charge of −2, with two unpaired electrons and 98% of the atoms' spin on one Co, it has 3 Te at 2.54 to 2.66 Å and 2 Ag at 2.73 to 3.42 Å, where Y had 6 Te at 3.09 to 3.12 Å and 4 Ag at 3.67 Å (of which 2 Ag are now 4.37 to 4.97 Å away and 3 Te are now 3.76 to 4.42 Å away), and lies 1.5 Å off the site.", "At a charge of 0 a carrier has a wide orbital, which in so small a cell gains up to 0.09 eV too much by exchange with itself, so it may be bound that much less.", "Where Co has a partly filled d or f shell, its levels are less sure, since its structures and spins come from semilocal functionals, and a hybrid too can misplace such a shell. That near the conduction-band bottom, and at so high a charge, (−1/−2) may not lie in the gap at all, given the error of the correction for the cell's size."]}, "run_times": {"this_property": ["Our DFT code, r²SCAN single point, 2 runs (12 atoms): 11 s (24 k-points) and 41 s (120 k-points) on 4 vCPUs.", "Our DFT code, r²SCAN single point with band energies (12 atoms, 24 k-points, bands at 49 k-points): 8 s on 16 vCPUs (AMD EPYC).", "Our DFT code, r²SCAN single point with band energies, 2 runs (12 atoms): 25 s (24 k-points, bands at 8 k-points) and 41 s (81 k-points, bands at 4 k-points) on 4 vCPUs (Intel Xeon).", "Our DFT code, HSE06 single point (12 atoms, 48 k-points): 76 s on 32 vCPUs (AMD EPYC).", "Our DFT code, r²SCAN DFPT Γ-point phonons, permittivity and Born charges with their ground state (12 atoms, 81 k-points, further k-points of its own for the field's response): 1.9 min on 16 vCPUs (AMD EPYC).", "pydefect, finite-size charge corrections, 47 runs: 2 to 3 s each on 4 vCPUs, summing to 1.8 min.", "Its runs, timed or not, include those on the perfect crystal, and the semilocal search for the defect's structures."]}}